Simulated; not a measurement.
{"property": "XPS core-level shifts at a defect", "host": "zinc-blende GaAs", "formula": "GaAs", "space_group": "F-43m", "defect": "an interstitial O", "symbol": "O_i(0)", "charge": 0, "series": ["Core-level shifts of O in zinc-blende GaAs", "Core-level shifts of the host's atoms around an interstitial guest in zinc-blende GaAs"], "method": "Every value is calculated by DFT, and not measured, in the plane-wave PAW program VASP 6.6.1. The cell has 216 sites, on a lattice from r²SCAN in our DFT code, with one mean-value k-point, a cutoff of 410 eV, a finer grid for the density than usual and the PAW files As_GW, Ga_GW and O. The Ga that gets a hole has Ga_d_GW instead, whose d shell is in the valence, both with the hole and without, but not in the relaxation or the table of atoms. The start is the lowest state of this charge in an earlier search of many sites, shapes and spins, in r²SCAN and HSE06. Its relaxation is in the meta-GGA r²SCAN, as a closed shell. That state's bonds, charges and core levels are used to choose at most three atoms, within 5.5 Å of the defect. On that structure, r²SCAN, the screened hybrid HSE06 and the GGA PBEsol give each one's binding energy as the difference of two total energies (ΔSCF), without and with a whole core hole. Its electron leaves the cell, the valence electrons relax, and the atoms and the other core electrons are held. The hole has no spin, and there is no spin–orbit coupling. Such an energy holds a constant of the PAW file, so only its shift is given, from a reference in the same supercell. Our own code aligns each cell with the perfect one by its far atoms' core levels, and takes out the potential of a charged defect's images, as Kumagai and Oba's point charges (Phys. Rev. B 89, 195205) in the crystal's calculated static permittivity. Bader charges are from critic2, with the smooth valence density summed in the whole density's basins, so they can differ from all-electron ones. The warm-ups start from neutral atoms' density, which in a charged cell draws a harmless warning from VASP's mixer (BRMIX).", "definitions": "A positive shift is to a higher binding energy. It's that between two peaks of one sample, with one Fermi level, in the limit of few defects. A defect that moves the Fermi level also moves all the peaks together, which isn't counted. A charged defect's own potential is counted, with no screening by free carriers or by a nearby defect of the other sign. The initial-state part is from the Kohn–Sham core level in the ground state, and the screening part is the rest, which is negative where the electrons screen the hole better than at the reference. The final state is the one that an SCF with a closed shell reached, and there are no satellites, widths or intensities. Few atoms lie beside a dilute defect, so a shift doesn't show that its peak could be seen. A small v is a vacancy.", "lab_check": "This method missed its lab check, whose mark was a mean miss of 25%. On 36 shifts of a host's atom with one or two known bonds changed, r²SCAN's mean miss was 0.63 eV, or 56% of the measured shifts' mean size (59% in HSE06 and 52% in PBEsol). Of the 34 that were measured at 0.3 eV or more, it gave 33 the right sign and 1 almost no shift, but it gave the smaller shift of Si–H in silicon the wrong sign. All are lines of O, C, Si, Ge or As, so no metal's line was checked, and none was measured at a lone defect in a bulk crystal. They are of the same bond at a surface, at an interface or in a film, where its strain, screening and charge differ. Our shift was too large in 13 of the 14 where our defect was charged (mostly O–H), and too small in 15 of the 22 where it was neutral. On 6 shifts between two forms of a guest, mostly in heavily doped or implanted samples, r²SCAN's mean miss was 2.55 eV (89%), with every sign right. Most of that miss is from two shifts in SiO₂ between forms of opposite charge, which it made about 2.5 times too large.", "known_error": "In our tests in r²SCAN, a cell about twice as large moved 35 shifts at 16 charged defects by a mean 0.02 eV (1.5% of their mean size) and at most 0.08, and 12 shifts at 6 neutral ones by a mean 0.04 eV (6%) and at most 0.15, at a deep defect in silicon. A cutoff of 600 eV with harder PAW files for the light elements moved 20 shifts by a mean 0.01 eV (0.7%). Like atoms' core levels in the perfect cells differ by up to 0.04 eV, and mostly by under 0.01, so a shift of under 0.1 eV means little. Searching 47 defects again, with three times the random moves, found a state that was over 0.1 eV lower at 5 of their 154 stable charges (3%), all in oxides.", "notes": ["With one k-point, atoms that should be alike beside a deep defect in silicon can differ in their places and shifts, and the most shifted of them is the one given. This host's narrow gap probably gives it the same error.", "This PAW file for As freezes the shallow 3d shell that holds the hole, which can put its shifts off, above all beside O or F. ", "r²SCAN gives the Ga with one O at GaAs's neutral interstitial O a 2p shift of −0.21 eV, but the 3d shifts measured at oxidised GaAs have the other sign, at +0.45 and +1.0 eV (Landgren 1984, 10.1116/1.582823). That isn't in the lab check's score, as the number of O on those Ga is unsure.", "In the lab check, r²SCAN gave this defect's As with 1 O at 1.76 Å and 3 Ga at 2.43 to 2.45 Å a 3d shift of +0.61 eV from the host's mean line. That is 24% off the +0.80 eV that was measured for the same bonds at a surface, at an interface or in a film (Landgren 1984, 10.1116/1.582823)."], "lines": [{"line": "O 1s", "atom": "O1", "which": "the defect's own O", "neighbours_in_r²SCAN": "1 As at 1.76 Å and 1 Ga at 1.83 Å", "Bader_charge_in_r²SCAN_e": -1.17, "against": "the line of O_As(+1) in the same crystal", "note": "With the hole in the reference the far atoms feel only part of the charge that they do of a hole in the perfect crystal (73% in PBEsol). So some charge may have fallen towards that hole, or another final state may lie close by, and this shift is less sure.", "shift_eV": {"r²SCAN": -1.02, "HSE06": -1.08, "PBEsol": -0.92}, "agreement_between_methods": "The three methods agree on the sign. They span 0.16 eV, or 16% of their mean size.", "parts_in_r²SCAN_eV": {"initial_state": -1.49, "screening": 0.47}, "alignment_and_images_included_in_r²SCAN_eV": -0.12, "reference_sites_in_r²SCAN": [{"neighbours": "3 Ga at 2.02 Å", "Bader_charge_e": -1.17}]}, {"line": "As 3d", "atom": "As2", "which": "the As whose bonds the defect changes most, or one of several such, which is on or near a site of its own, 1.8 Å from the nearest part of the defect", "neighbours_in_r²SCAN": "1 O at 1.76 Å and 3 Ga at 2.43 to 2.45 Å", "Bader_charge_in_r²SCAN_e": 0.17, "against": "the line of As in the perfect crystal", "shift_eV": {"r²SCAN": 0.61, "HSE06": 0.59, "PBEsol": 0.52}, "agreement_between_methods": "The three methods agree on the sign. They span 0.09 eV, or 16% of their mean size.", "parts_in_r²SCAN_eV": {"initial_state": 0.48, "screening": 0.13}, "alignment_and_images_included_in_r²SCAN_eV": 0.01, "reference_sites_in_r²SCAN": [{"neighbours": "4 Ga at 2.45 Å", "Bader_charge_e": -0.67}]}, {"line": "Ga 2p", "atom": "Ga3", "which": "the Ga whose bonds the defect changes most, or one of several such, which is on or near a site of its own, 1.8 Å from the nearest part of the defect", "neighbours_in_r²SCAN": "1 O at 1.83 Å and 3 As at 2.42 to 2.43 Å", "Bader_charge_in_r²SCAN_e": 0.94, "against": "the line of Ga in the perfect crystal", "shift_eV": {"r²SCAN": -0.21, "HSE06": -0.23, "PBEsol": -0.21}, "agreement_between_methods": "The three methods agree on the sign. They span 0.02 eV, or 9% of their mean size.", "parts_in_r²SCAN_eV": {"initial_state": -0.4, "screening": 0.19}, "alignment_and_images_included_in_r²SCAN_eV": 0.01, "reference_sites_in_r²SCAN": [{"neighbours": "4 As at 2.45 Å", "Bader_charge_e": 0.67}]}], "structure_in_r²SCAN": {"shape": "One O lies between the sites, with 1 As at 1.76 Å and 1 Ga at 1.83 Å. Of the host's other atoms, these have drawn apart: As–Ga from 2.45 to 3.36 Å.", "largest_force_eV_per_Å": 0.03, "triplet_above_the_closed_shell_at_this_structure_and_k_point_eV": 1.57, "references": {"O_As(+1)": "One O lies 0.49 Å from a 4-fold site of As, with 3 Ga at 2.02 Å."}, "primitive_cell_Å": ["2.8340 -2.8341 0.0000", "-2.8340 0.0000 -2.8340", "2.8340 2.8341 0.0000"], "supercell_matrix": [[3, 6, 3], [3, 0, 3], [3, 0, -3]], "nearest_image_Å": 17}, "run_times": ["r²SCAN relaxation in VASP, with core levels and a triplet's single point, 2 runs (216 to 217 atoms): 3,393 to 3,541 s each on 16 vCPUs (AMD EPYC).", "r²SCAN relaxation of the perfect cell in VASP, with core levels (216 atoms): 655 s on 16 vCPUs (AMD EPYC).", "r²SCAN single point in VASP, and its Bader charges in critic2, 3 runs (216 to 217 atoms): 820 to 1,101 s each on 16 vCPUs (AMD EPYC).", "r²SCAN single points without a core hole and with each, in VASP, from a semilocal warm-up, 5 runs (216 to 217 atoms): 730 to 2,488 s each on 16 vCPUs (AMD EPYC).", "HSE06 single point without a core hole, in VASP, from a semilocal warm-up, 5 runs (216 to 217 atoms): 1,531 to 3,657 s each on 16 vCPUs (AMD EPYC).", "HSE06 single point with a core hole, in VASP, from a semilocal warm-up, 6 runs (216 to 217 atoms): 1,613 to 2,639 s each on 16 vCPUs (AMD EPYC, Intel Xeon).", "PBEsol single points without a core hole and with each, in VASP, from a semilocal warm-up, 5 runs (216 to 217 atoms): 564 to 901 s each on 16 vCPUs (AMD EPYC).", "PBEsol single point without a core hole, in VASP, from a semilocal warm-up (216 atoms): 140 s on 16 vCPUs (Intel Xeon)."]}